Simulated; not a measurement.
{"formula": "Sr2MnV2O8(OH)", "space_group": "P2_1", "property": "magnetic ground state among collinear orders", "method": {"name": "r²SCAN+U (U = 1.7 eV on Mn and 1 eV on V)", "program": "dft", "known_error": "On oxides and halides with a U in our tests, it told rightly whether a magnet has a net moment or is an antiferromagnet in 158 of 184, missed measured ordered moments by 0.3 μB on average, and gave an order to 10 of 11 that really have none. Its competing phases and elements may have used any of our builds. Put on one zero, their energies agreed within 0.13 meV per atom in nine of ten, but about one magnetic run in fifty ended in another state."}, "notes": ["The moments are spins alone, and a site's is that within a sphere whose radius is about 0.4 of its atom's shortest bond.", "A label such as V1 counts that element's sites, in the structure's order.", "In our tests on oxides, the gap in r²SCAN with a U missed measured ones by 0.5 eV on average, and was about as often too wide as too narrow."], "caution": "Some of these results are doubtful; see the notes after them.", "structure": {"cell": {"a": 7.606, "b": 6.151, "c": 8.654, "beta": 111.14}, "sites": [["Sr", "2a", 0.1682, 0, 0.0903], ["Sr", "2a", 0.2322, 0.539, 0.7412], ["Mn", "2a", 0.489, 0.27, 0.4966], ["V", "2a", 0.0453, 0.5182, 0.3225], ["V", "2a", 0.4595, 0.5252, 0.16], ["O", "2a", -0.0022, 0.795, 0.8018], ["O", "2a", 0.0327, 0.2397, 0.8034], ["O", "2a", 0.0671, 0.9853, 0.5426], ["O", "2a", 0.2315, 0.5556, 0.0473], ["O", "2a", 0.2847, 0.5342, 0.445], ["O", "2a", 0.3319, 0.0119, 0.4252], ["O", "2a", 0.4284, 0.0031, 0.9726], ["O", "2a", 0.4684, 0.2554, 0.7108], ["O", "2a", 0.5041, 0.7836, 0.7226], ["H", "2a", 0.2323, 0.0043, 0.4768]], "relaxed_in": "r²SCAN+U (U = 1.7 eV on Mn and 1 eV on V)", "starting_structure": "a calculated one from the Open Quantum Materials Database"}, "values": {"magnetic_order": "ferromagnetic", "kind_of_order_is_decided_in_this_method": false, "net_moment_μB_per_formula_unit": 4.0, "magnetisation_T": 0.25, "site_moments_μB": {"Mn": 3.34, "V1": 0.04, "O5": 0.07}, "list_of_orders": [{"order": "parallel spins", "energy_meV_per_magnetic_atom": 0}, {"order": "spins opposed in none of the Mn–Mn pairs at 3.08 Å, none at 7.61 Å and all at 8.65 Å", "energy_meV_per_magnetic_atom": 0.0}, {"order": "spins opposed in none of the Mn–Mn pairs at 3.08 Å, all at 7.61 Å and none at 8.65 Å", "energy_meV_per_magnetic_atom": 0.1}, {"order": "spins opposed in none of the Mn–Mn pairs at 3.08 Å, all at 7.61 Å and all at 8.65 Å", "energy_meV_per_magnetic_atom": 0.1}, {"order": "spins opposed in all of the Mn–Mn pairs at 3.08 Å, none at 7.61 Å and all at 8.65 Å", "energy_meV_per_magnetic_atom": 26}]}, "ground_state": {"method": "r²SCAN+U", "program": "dft", "energy_above_hull_meV_per_atom": 0}, "notes_on_the_results": {"notes": ["By their coarse meshes of k-points, the list's energies can be several meV off.", "The magnetic order is undecided, since the lowest states are too close to rank with confidence. One of them has opposed spins and no net moment, and the values are for another.", "This is the lowest state found from 12 collinear starts. The list's distances and energies, per Mn, are from rougher runs with fewer k-points, on the structure relaxed from parallel spins. With the full k-points, and relaxed only where that promised a gain, the best other state lies within 0.1 meV per Mn of it. The list leaves out further states, from +13.5 up.", "The electrons with a U may settle in several states, and this is the lowest that a search found in this cell."]}}